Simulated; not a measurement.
{"formula": "La5Al2", "space_group": "Ibam", "property": "electric field gradients and quadrupole couplings", "method": {"name": "r²SCAN", "program": "dft", "known_error": "In our tests on 74 crystals, 83 quadrupole couplings of various elements lay typically 10% from the measured ones, and within 25% four times in five, though small ones can be far off."}, "notes": ["The gradients are for atoms at rest. Vzz is the tensor's principal value of largest size. A coupling is the size of eQVzz/h, for the isotope's tabulated quadrupole moment Q (Stone, IAEA, INDC(NDS)-0833, 2021). A site's number counts its element's sites in the structure's order."], "caution": "Some of these results are doubtful; see the notes after them.", "structure": {"cell": {"a": 8.248, "b": 15.369, "c": 6.947}, "sites": [["La", "4a", 0, 0, 0.25], ["La", "8g", 0, 0.2438, 0.25], ["La", "8j", 0.1599, 0.4189, 0], ["Al", "8j", 0.2374, 0.624, 0]], "relaxed_in": "r²SCAN", "starting_structure": "a calculated one from the Alexandria database"}, "values": {"sites": {"La1": {"Vzz_1e21_V_per_m2": 6.91, "asymmetry": 0.76, "isotope": "139La", "quadrupole_coupling_size_MHz": 34.4, "highest_NQR_line_MHz": 6.92}, "La2": {"Vzz_1e21_V_per_m2": -14.3, "asymmetry": 0.79, "isotope": "139La", "quadrupole_coupling_size_MHz": 71.1, "highest_NQR_line_MHz": 14.2}, "La3": {"Vzz_1e21_V_per_m2": -13.4, "asymmetry": 0.57, "isotope": "139La", "quadrupole_coupling_size_MHz": 66.6, "highest_NQR_line_MHz": 13.8}, "Al": {"Vzz_1e21_V_per_m2": 0.38, "asymmetry": 0.19, "Vzz_axis": "at 20° to its shortest bond (to La)", "isotope": "27Al", "quadrupole_coupling_size_MHz": 1.35, "highest_NQR_line_MHz": 0.401}}}, "ground_state": {"method": "r²SCAN", "program": "dft", "energy_above_hull_meV_per_atom": 42, "magnetic_order": "none"}, "notes_on_the_results": {"notes": ["By Löwdin's projections, Al's p orbital along the axis of Vzz holds 0.76 electrons, and the two across it 0.77 each on average. These counts move charge from anions to cations, so they compare only between sites with like neighbours, and to about 0.03 electron. In our tests an imbalance of under 0.2 electron followed the gradient poorly.", "At La1, La2 and La3, a coarser mesh of k-points may change the gradient by up to a quarter, or by 0.04 × 10²¹ V/m² where it is small."]}, "run_times": {"this_property": ["r²SCAN single point with electric field gradients, 2 runs (14 atoms): 15 s (240 k-points) and 18 s (432 k-points) on 16 vCPUs (AMD EPYC).", "r²SCAN single point (14 atoms, 240 k-points): 19 s on 16 vCPUs (AMD EPYC).", "Together these used 14 vCPU-minutes."]}}